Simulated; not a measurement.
{"formula": "Ca2(O2)Br2", "space_group": "C2/m", "property": "effective masses", "method": {"name": "r²SCAN+rVV10 without spin–orbit coupling or phonons, as the bare bands' conductivity masses, averaged over each edge's carriers at 300 K", "program": "The DFT code and BoltzTraP2 26.3.1", "known_error": "In our tests against HSE06 with spin–orbit coupling, r²SCAN's mean masses were 8% off for the electrons of 12 semiconductors and 13% off for the holes of nine, which were mostly too light."}, "notes": ["The layers lie in the ab plane.", "A carrier's mass is the harmonic mean over directions.", "The distance to the next band is the least at one k-point, among the states within 0.1 eV of the edge.", "Values are capped at 50 mₑ. A heavier mass is only rough, and the interpolation's noise can make it far too light.", "Coordinates of k are in the reciprocal axes of the conventional cell.", "The remaining notes are on the crystal's structure and ground state.", "The gap in r²SCAN+rVV10 is typically 20 to 30% too narrow, by our tests."], "caution": "Some of these results are doubtful; see the notes after them.", "values": {"electron_mass_mₑ": 1.4, "electron_masses_by_direction_mₑ": {"along b": 0.46, "along a": 50, "normal to the ab plane": "over 50"}, "electron_mass_within_layers_mₑ": 0.91, "electron_density_of_states_mass_mₑ": 8.8, "effective_density_of_conduction_states_at_300_K_per_cm3": 6.5e+20, "conduction_bottom_at": "near k = (0, 0.52, 0.5)", "distance_to_the_next_conduction_band_eV": 2.27, "hole_mass_mₑ": 1.9, "hole_masses_by_direction_mₑ": {"at 2° from the normal to the bc plane": 0.97, "along b": 2.9, "at 2° from c": 4.7}, "hole_mass_within_layers_mₑ": 1.5, "hole_density_of_states_mass_mₑ": 2.9, "effective_density_of_valence_states_at_300_K_per_cm3": 1.3e+20, "valence_top_at": "Γ", "distance_to_the_next_valence_band_eV": 0.02}, "structure": {"cell": {"a": 6.297, "b": 4.429, "c": 9.214, "beta": 93.32}, "sites": [["Ca", "4i", 0.2044, 0, 0.847], ["O", "4g", 0, 0.3312, 0], ["Br", "4i", 0.1941, 0, 0.3289]], "relaxed_in": "r²SCAN+rVV10", "starting_structure": "a calculated one from the Alexandria database"}, "ground_state": {"method": "r²SCAN+rVV10", "program": "dft", "energy_above_hull_meV_per_atom": 33, "magnetic_order": "none"}, "notes_on_the_results": {"notes": ["Electrons, whose edge lies at a point near k = (0, 0.52, 0.5): 0.46 mₑ along b, 49.9 along a and 130 normal to the ab plane, with a harmonic mean of 1.36. Within the layers the mass runs from 0.46 mₑ along b to 49.9 along a, with a harmonic mean of 0.91. Their density-of-states mass, with all bands and valleys, is 8.79 mₑ. At the edge's own wavevector, the next band lies 2.80 eV higher. Among the states within 0.1 eV of the edge, that vertical distance falls to about 2.27 eV.", "With spin–orbit coupling the valence top is at the zone-boundary point k = (0, 0, 0.5), so the holes' masses may differ from these."]}, "run_times": {"this_property": ["r²SCAN+rVV10 single point with band energies (6 atoms, 72 k-points, bands at 138 k-points): 7 s on 4 vCPUs (AMD EPYC).", "r²SCAN+rVV10 single point with band energies, 4 runs (6 atoms, 72 k-points): from 5 s to 8 s (both of those: bands at 320 k-points) on 16 vCPUs, summing to 27 s.", "BoltzTraP2, band interpolation and Boltzmann transport (6 atoms, 4 bands, 660 irreducible k-points): 10 s on 4 vCPUs (Intel Xeon).", "Together these used 8.3 vCPU-minutes."]}}